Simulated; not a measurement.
{"formula": "CaNi4Sn12", "space_group": "Im-3", "property": "Bader charges", "method": {"name": "r²SCAN, with Bader's analysis of the density", "program": "our DFT code", "known_error": "In our tests on over 100 crystals, our DFT code's and VASP's mean charges of an element differed by 0.01 e in the median, and by about 0.3 e at most, in perchlorates, where our DFT code's match a calculation with all the electrons."}, "notes": ["A Bader charge is not an oxidation state: in a salt it's usually smaller, and in an alloy it also counts how the atoms share the space.", "Our own script averages the atoms' charges, and gives any maximum of the density on a bond between two like atoms of a non-metal or metalloid to those atoms.", "Electrons between the atoms, as in an electride, count as an atom's unless the density has a maximum there.", "The values leave out spin–orbit coupling.", "The remaining notes are on the crystal's structure and ground state.", "r²SCAN puts grey tin, the reference for Sn, about 0.1 eV per atom too far below white tin, the metal (against the real difference in Mehl et al., arXiv:2010.07168). So a metal's formation energy can be about 0.1 eV too high for each Sn atom, as our fit to measured intermetallics also finds, with a wide scatter. That changes its energy above the hull only where elemental Sn is a competing phase."], "values": {"mean_charges_e": {"Ca": 1.37, "Ni": -0.59, "Sn": 0.08}, "mean_basin_volumes_Å3": {"Ca": 15.4, "Ni": 15.6, "Sn": 25.8}}, "structure": {"cell": {"a": 9.181}, "sites": [["Ca", "2a", 0, 0, 0], ["Ni", "8c", 0.25, 0.25, 0.25], ["Sn", "24g", 0, 0.1671, 0.3363]], "relaxed_in": "r²SCAN", "starting_structure": "a calculated one from the Alexandria database"}, "ground_state": {"method": "r²SCAN", "program": "our DFT code", "energy_above_hull_meV_per_atom": 51, "magnetic_order": "none"}, "run_times": {"this_property": ["Our DFT code, r²SCAN single point with Bader charges (17 atoms, 256 k-points): 35 s on 4 vCPUs (AMD EPYC)."]}}